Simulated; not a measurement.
{"formula": "Tl3BaMn2F9", "space_group": "P-3m1", "property": "effective masses", "method": {"name": "r²SCAN+U without spin–orbit coupling or phonons, as the bare bands' conductivity masses, averaged over each edge's carriers at 300 K", "program": "The DFT code and BoltzTraP2 26.3.1"}, "notes": ["A carrier's mass is the harmonic mean over directions.", "The distance to the next band is the least at one k-point, among the states within 0.1 eV of the edge.", "Spin–orbit coupling on its heavy atoms can change the masses markedly.", "The moments are held in their order, which a real crystal may have lost at 300 K. Another order, even of nearly the same energy, can halve or double a heavy mass.", "Values are capped at 50 mₑ. A heavier mass is only rough, and the interpolation's noise can make it far too light.", "These masses can depend strongly on the U, and with the same U two codes differed by a quarter in one of our tests. Real carriers in such a crystal may hop as small polarons, which are left out.", "The remaining notes are on the crystal's structure and ground state.", "In our tests on five chlorides and bromides, the gap in r²SCAN with a U was up to 1.5 eV too narrow. We have tested no fluoride, whose gap may be several eV too narrow.", "With spin–orbit coupling a gap in r²SCAN+U is usually too narrow, so it needn't be nearer the real one than the gap without.", "r²SCAN+U can choose the wrong magnetic order, or give one to a crystal that really has none."], "caution": "Some of these results are doubtful; see the notes after them.", "values": {"electron_mass_mₑ": 0.57, "electron_masses_by_direction_mₑ": {"in the ab plane": 0.57, "along c": 0.55}, "electron_density_of_states_mass_mₑ": 1.3, "effective_density_of_conduction_states_at_300_K_per_cm3": 3.6e+19, "conduction_bottom_at": "L", "distance_to_the_next_conduction_band_of_its_spin_eV": 0.75, "hole_mass_mₑ": "over 50", "hole_masses_by_direction_mₑ": {"in the ab plane": "over 50", "along c": "over 50"}, "hole_density_of_states_mass_mₑ": 47, "effective_density_of_valence_states_at_300_K_per_cm3": 8.2e+21, "valence_top_at": "Γ", "distance_to_the_next_valence_band_of_its_spin_eV": 0.0}, "structure": {"cell": {"a": 6.131, "c": 8.423}, "sites": [["Tl", "1a", 0, 0, 0], ["Tl", "2d", "1/3", "2/3", 0.2522], ["Ba", "1b", 0, 0, 0.5], ["Mn", "2d", "1/3", "2/3", 0.8454], ["F", "3e", 0.5, 0, 0], ["F", "6i", 0.1697, 0.8303, 0.7155]], "relaxed_in": "r²SCAN+U (U = 1.7 eV on Mn)", "starting_structure": "a calculated one from the Alexandria database"}, "ground_state": {"method": "r²SCAN+U", "program": "dft", "energy_above_hull_meV_per_atom": 58, "magnetic_order": "antiferromagnetic"}, "notes_on_the_results": {"notes": ["The valence band comes within 0.02 eV of its top at L too.", "Holes, whose edge lies at Γ: 110 mₑ in the ab plane and 270 along c, with a harmonic mean of 140. Their band comes within 0.02 eV of that edge at L, where the gap counts as direct. Their density-of-states mass, with all bands and valleys, is 47.5 mₑ. Two bands of one spin meet at the edge, to within 5 meV.", "The remaining notes are on the crystal's structure and ground state.", "In rougher runs, whose k-points may differ, another magnetic order lies only 2.5 meV per Mn above the one that is given, and has a gap in r²SCAN+U that is about 0.5 eV narrower."], "on_the_method": {"known_error": "We have no test on magnets or on bands as narrow as its holes', whose masses depend strongly on the functional and the U, and whose real carriers often hop as small polarons."}}, "run_times": {"this_property": ["r²SCAN+U single point with band energies, 5 runs (15 atoms, 144 k-points, spin-polarised): from 23 s (bands at 31 k-points) to 2.1 min (bands at 320 k-points) on 16 vCPUs (Intel Xeon), summing to 6.8 min.", "BoltzTraP2, band interpolation and Boltzmann transport (15 atoms, 8 bands, 332 irreducible k-points): 5 s on 4 vCPUs (Intel Xeon).", "Together these used 1.8 vCPU-hours."]}}